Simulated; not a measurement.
{"formula": "Tl2UTe3O12", "space_group": "R-3m", "property": "orbital make-up of the electronic states", "method": {"name": "r²SCAN, with Löwdin's projections of the states", "program": "our DFT code", "known_error": "In our tests on 61 crystals, our DFT code and VASP agreed within 0.05 eV on a centre and 1 point on a share nine times in ten, but another choice of orbitals often changes a share by 10 to 60% of itself, and typically moves a centre by 0.1 eV, or by 0.3 for an early metal's d and 0.7 for a metal's p."}, "notes": ["Our DFT code projects the states on free atoms' orbitals, made orthogonal by Löwdin's method, and our own script averages over energy, so counts and shares are approximate.", "A shell's centre is the mean energy of the middle 80% of its filled states, over all its element's atoms, and its marks are the means around their 10% and 90% points. Its count includes its share of the bonds, so a formally empty shell has one too.", "What a shell has below the lowest energy that is counted, as in the 2s bands of N, O and F, is left out, so its count can be short.", "Energies are from the Fermi level, and states are counted down to −12 eV, or −17 for Tl 6s and Te 5s. A shell may have gaps between its marks, so its centre is a mean and needn't be a level. Weight in a distant band can pull a mark far out, and the centre too.", "In reality the 5f states of U are much changed by spin–orbit coupling and by correlation, which are left out, so their figures are only a rough guide.", "Densities of states are of both spins, and are converged to about 5%, except beside narrow peaks and in dips. Those at the Fermi level are averaged over about 0.1 eV, so beside a steep edge they take in its tail.", "The rest of the states lies in shells that aren't named, such as most elements' outer s, or in no orbital, as between the atoms. Most metals' empty p shells aren't projected on, so their neighbours' counts and shares take in part of that weight.", "The d shell of U is wide enough to take in part of the neighbours' states, so its weight in the filled states and at the Fermi level can be too high.", "These states are calculated without spin–orbit coupling, which would split Te 5p and Tl 6p.", "The remaining notes are on the crystal's structure and ground state.", "A partly filled 5f shell has several states in r²SCAN, and a calculation can end in one that is up to 0.1 eV per atom above the lowest, with another gap and another ranking of the magnetic orders.", "The ground state's moments on uranium are the spins alone, without the orbital moments that spin–orbit coupling brings. The real moments on uranium, and their order, may be quite different, or they may vanish.", "r²SCAN can give a metal moments that are too large, or that the real one lacks, and can choose the wrong order."], "caution": "The crystal's structure or ground state is in some doubt; see the notes after the results.", "structure": {"cell": {"a": 7.336, "c": 18.935}, "sites": [["Tl", "6c", 0, 0, 0.3918], ["U", "3a", 0, 0, 0], ["Te", "9d", 0.5, 0, 0.5], ["O", "18h", 0.1363, 0.8637, 0.9332], ["O", "18h", 0.1312, 0.8688, 0.184]], "relaxed_in": "r²SCAN", "starting_structure": "a calculated one from the Alexandria database"}, "values": {"filled_shells": {"Tl 6s": {"electrons_per_atom": 1.9, "centre_eV": -5.42, "lower_mark_eV": -6.5, "upper_mark_eV": -3.7}, "Tl 6p": {"electrons_per_atom": 0.4, "centre_eV": -4.93, "lower_mark_eV": -6.6, "upper_mark_eV": -3.8}, "U 6d": {"electrons_per_atom": 1.5, "centre_eV": -5.54, "lower_mark_eV": -7.9, "upper_mark_eV": -3.6}, "U 5f": {"electrons_per_atom": 2.6, "centre_eV": -2.39, "lower_mark_eV": -5.5, "upper_mark_eV": -0.5}, "Te 5s": {"electrons_per_atom": 0.8, "centre_eV": -11.18, "lower_mark_eV": -13.4, "upper_mark_eV": -2.2}, "Te 5p": {"electrons_per_atom": 1.2, "centre_eV": -7.86, "lower_mark_eV": -9.8, "upper_mark_eV": -5.6}, "O 2p": {"electrons_per_atom": 4.8, "centre_eV": -4.65, "lower_mark_eV": -7.8, "upper_mark_eV": -3.1}}, "states_at_the_fermi_level_per_eV_per_atom": 0.095, "mean_states_per_eV_per_atom_in_ranges_from_the_fermi_level": {"−1.5 to 0 eV": 0.074, "−0.3 to 0 eV": 0.093, "0 to 0.3 eV": 0.097, "0 to 1.5 eV": 0.17}, "shares_at_the_fermi_level_percent": {"O 2p": 34, "Te 5s": 28, "U 5f": 19, "Te 5p": 3, "U 6d": 3, "Tl 6p": 2, "Tl 6s": 1, "the rest": 12}, "states_at_the_fermi_level_per_eV_per_atom_of_its_element": {"Tl 6s": 0.005, "Tl 6p": 0.013, "U 6d": 0.045, "U 5f": 0.33, "Te 5s": 0.16, "Te 5p": 0.016, "O 2p": 0.048}}, "ground_state": {"method": "r²SCAN", "program": "our DFT code", "energy_above_hull_meV_per_atom": 33, "magnetic_order": "antiferromagnetic", "kind_of_order_is_decided_in_this_method": false}, "notes_on_the_results": {"notes": ["Within 1.5 eV of the Fermi level the density of states, per eV and atom and averaged over about 0.1 eV, is highest (0.52) at the upper end of that range. Unaveraged, it is under 0.002, as in a gap or a very light band, from about −2.53 to −0.73 eV.", "The remaining notes are on the crystal's structure and ground state.", "The magnetic order is undecided, since the lowest states are too close to rank with confidence.", "The ground state's Fermi level lies about 0.7 eV above a gap of about 1.8 eV, with 4 electrons between them for every 36 atoms. r²SCAN puts the filled 5f levels of uranium too high and the empty ones too low, which can close a gap. Such salts are usually insulators, so the real crystal may well have a gap."]}, "run_times": {"this_property": ["Our DFT code, r²SCAN single point with density of states (36 atoms, 100 k-points, 567-point k-mesh for the density of states, spin-polarised): 13 min on 16 vCPUs (Intel Xeon)."]}}